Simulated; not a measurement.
{"step": "AlFI* → AlF* + I*", "face": "NiAl(100)", "about": "Part of a network of reactions for the thermal atomic layer deposition of NiAl on itself. The slab was cut from the crystal at rev-vdW-DF2's lattice (a = 2.881 Å), and is 8.6 Å thick, with its lowest 57% of atoms held and Al outermost. In rev-vdW-DF2 its surface energy is 26% above that of the lowest face that was tried, (110), at chemical potentials midway between those of the film's equilibria with its two neighbouring solids. In rev-vdW-DF2's tests of this slab with Cl, CO and an adatom, a finer k-mesh than the energies' moved an energy of adsorption by up to 0.02 eV (1.4%), a wider cell (where the site was the same) by 0.007 eV (0.4%), and more held layers by 0.03 eV (1.9%), where the percentages are of those energies' mean size.", "method": "Plane-wave PAW DFT in our DFT code. rev-vdW-DF2 made the structures and vibrations, from starts that learned potentials proposed, and r²SCAN+rVV10, optB88-vdW and RPBE are single points on those structures. optB88-vdW is close kin to rev-vdW-DF2, so their agreement shows little, and RPBE has no dispersion, so it binds large fragments too weakly. A star marks what is adsorbed. Each fragment is alone in its cell on a clean face, where a film that grows is crowded and rough. Energies are electronic, with no zero-point energy unless they say so. The slab is Al48Ni36, with its lowest 48 atoms held, in a cell of 1.00 nm² by 25 Å, with a dipole correction. Its k-mesh is 2×2 shifted for structures and 3×3 shifted for energies, which are extrapolated from a Gaussian smearing of 0.2 eV. Each energy had a search for lower electronic states. rev-vdW-DF2's also tested for a magnet, and the other methods have spin only where it found one. Wavenumbers are with the slab held still, so by the reduced mass the stretch of a bond to one of its atoms is too low, by up to about half where that atom is much the lighter. Reactants and products are each at their lowest found, and apart, from runs that aren't among those timed here. Atoms count as bonded within 1.22 times the sum of their covalent radii plus 0.1 Å, and hollows of different stacking aren't told apart.", "search": "The learned potential PET-MAD began 18 scans and 40 guesses with the bonds half made, and refined the lowest, which it also tried at 24 other places. Another learned potential climbed from 32 copies of the lowest tops. DFT tried 3 of the lowest paths, and a lower one may exist. Moves between sites and conformers are taken to be faster than the step. One calculator jumped between all these structures, which is the likely cause of any warning on its trajectory's energy.", "known_errors": ["Against 15 barriers of small molecules on Ru, Rh, Ir and NiAl, derived from measurements (three are those of functionals that match molecular beams, one of them RPBE), the mean absolute error was 0.41 eV (46% of the mean size) in rev-vdW-DF2, 0.50 (55%) in r²SCAN+rVV10, 0.35 (39%) in optB88-vdW and 0.16 (18%) in RPBE. On average rev-vdW-DF2 put the 7 from the gas 0.56 eV (77%) too low, the 5 splittings on the surface 0.29 eV (31%) too low and the 3 recombinations 0.28 eV (22%) too high. In rev-vdW-DF2, 29 differences between them of over 0.2 eV (0.87 on average) were 58% off, and 86% had the right sign. So rev-vdW-DF2 missed our pass mark (0.2 eV and 25%, with differences under 50% off and 85% right in sign). RPBE met it. Trends between faces are barely tested. No measured case had a halogen, a precursor or a large ligand, or was on Mo or a silicide.", "In all 26 whole reactions that were checked against tabulated enthalpies (of metal halides, carbonyls and RuO₄), all four methods put the way from the gaseous precursor to the film too far uphill, by a mean 1.6 to 1.9 eV a molecule (47% to 57% of the mean size). Their spread doesn't show this error, and how it's shared among the steps is unknown.", "A random 162 steps were searched again on PET-MAD alone, about three times as hard and from another seed. In rev-vdW-DF2 its top was over 0.1 eV lower (about 14% of a typical barrier) in 24, and that much higher in 11. Only 10 of the lower ones were converged saddles that lead to the products, and those were at most 0.5 eV lower.", "As a test of the program alone, VASP made r²SCAN+rVV10 single points on the same structures for 1099 steps of smaller fragments without spin. Its barriers differed from our DFT code's by a mean 0.004 eV (0.6% of their mean size), and by at most 0.03."], "outcome": "The top is a saddle that was converged on DFT's forces, with a negative curvature along its mode. DFT relaxations from its two sides gave the structures before and after it. Those could stop at 0.05 eV/Å, so either may be a shelf and no true minimum. The saddle's mode hardly changes the reacting Al–I distance, so it's mainly another motion, such as a turn, a slide or an approach to the slab.", "top_above_the_reactants_eV": {"rev-vdW-DF2": 0.02, "r²SCAN+rVV10": 0.03, "optB88-vdW": 0.03, "RPBE": 0.03, "range": "0.01 eV, of values near zero (0.01 eV without RPBE)"}, "reaction_energy_eV": {"rev-vdW-DF2": -0.63, "r²SCAN+rVV10": -0.72, "optB88-vdW": -0.62, "RPBE": -0.71, "range": "0.10 eV, 15% of their mean size (0.10 eV without RPBE)", "signs": "agree"}, "rates": {"about": "By transition-state theory, at kT/h over the highest in free energy of the top and the two sides, with no tunnelling, diffusion or count of equivalent paths. Where two fragments meet, a constant is per site, and is to be multiplied by both coverages. The adsorbate's atoms vibrate harmonically on a rigid slab, with imaginary modes and those under 50 cm⁻¹ raised to that, which understates the entropy of what is loosely bound.", "°C": [200, 300, 400], "forward": {"rev-vdW-DF2_zero_point_change_to_the_top_eV": 0.0, "rev-vdW-DF2_prefactor_over_the_top_at_300_°C_per_s": "1.7e+12", "log10_rate_constant_per_s": {"rev-vdW-DF2": [12.0, 12.1, 12.1], "r²SCAN+rVV10": [12.0, 12.0, 12.0], "optB88-vdW": [12.0, 12.0, 12.1], "RPBE": [11.9, 12.0, 12.0], "range": [0.1, 0.1, 0.1], "range_without_RPBE": [0.0, 0.1, 0.1]}}, "backward": {"rev-vdW-DF2_zero_point_change_to_the_top_eV": -0.01, "rev-vdW-DF2_prefactor_over_the_top_at_300_°C_per_s": "2.0e+12", "log10_rate_constant_per_s": {"rev-vdW-DF2": [5.4, 6.7, 7.5], "r²SCAN+rVV10": [4.4, 5.8, 6.8], "optB88-vdW": [5.5, 6.7, 7.5], "RPBE": [4.5, 5.8, 6.8], "range": [1.1, 0.9, 0.7], "range_without_RPBE": [1.1, 0.9, 0.7]}}}, "in_rev-vdW-DF2": {"apart": {"AlFI*": "Al to 2 Al; I to 1 Al", "AlF*": "Al to 4 Al", "I*": "I to 2 Al"}, "along_the_path": {"before": {"eV_against_the_top_on_the_structures_mesh": -0.01, "parting_Al1–I3_Å": 2.83, "bonded": "Al to 2 Al; I to 1 Al"}, "top": {"eV_against_the_top_on_the_structures_mesh": 0.0, "parting_Al1–I3_Å": 2.9, "bonded": "Al to 2 Al; I to 1 Al"}, "after": {"eV_against_the_top_on_the_structures_mesh": -0.6, "parting_Al1–I3_Å": 4.38, "bonded": "Al to 4 Al; I to 2 Al"}}, "at_the_top": {"bonds_to_the_slab_Å": {"Al1–Al(s)": [2.58, 2.6], "I3–Al(s)": [2.74]}, "own_bonds_Å": {"Al1–F2": 1.67, "Al1–I3": 2.9}, "bader_charge_e": -0.8, "bader_charges_e": {"Al1": 0.79, "F2": -0.89, "I3": -0.71}, "work_function_eV": {"clean": 4.22, "with_it": 4.88}, "largest_move_of_a_slab_atom_Å": 0.13, "wavenumbers_cm-1": "14i 41 74 83 96 142 184 213 788", "structure_Å": "Al1 0.00 0.00 2.20; F2 -0.45 0.36 3.77; I3 2.09 -1.97 2.61; Al(s) -0.90 -1.12 0.05; Al(s) 0.77 1.30 0.08; Al(s) 1.57 -2.69 0.02"}}, "run_times": ["a search for a fragment's poses with the learned potential PET-MAD (87 atoms): 768 s on 16 vCPUs (Intel Xeon).", "a search for a step's saddles with the learned potential PET-MAD (87 atoms): 621 s on 16 vCPUs (AMD EPYC).", "rev-vdW-DF2 search for a saddle and its ends in our DFT code, with the learned potential PET-MAD choosing the steps (87 atoms): 1,383 s on 16 vCPUs (Intel Xeon).", "rev-vdW-DF2 relaxation of a slab in our DFT code (84 atoms): 53 s on 16 vCPUs (Intel Xeon).", "rev-vdW-DF2 single point on a slab in our DFT code, with a search for lower electronic states, 3 runs (84 to 87 atoms): 25 to 548 s each on 16 vCPUs (AMD EPYC, Intel Xeon).", "r²SCAN+rVV10 single point on a slab in our DFT code, with a search for lower electronic states, 2 runs (84 to 87 atoms): 162 to 214 s each on 16 vCPUs (AMD EPYC, Intel Xeon).", "optB88-vdW single point on a slab in our DFT code, with a search for lower electronic states, 2 runs (84 to 87 atoms): 37 to 79 s each on 16 vCPUs (AMD EPYC, Intel Xeon).", "RPBE single point on a slab in our DFT code, with a search for lower electronic states, 2 runs (84 to 87 atoms): 36 to 58 s each on 16 vCPUs (AMD EPYC, Intel Xeon).", "searches for saddles and their ends with a learned potential, and not DFT (87 atoms): 6 s on one shared H100.", "rev-vdW-DF2 force constants of an adsorbate by finite differences in our DFT code (87 atoms): 148 s on 16 vCPUs (AMD EPYC)."]}